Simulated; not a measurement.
{"formula": "NaY(CO3)F2", "space_group": "Pnma", "property": "lattice thermal conductivity", "of": {"temperature_K": 300}, "method": {"name": "the phonons' Boltzmann equation with three-phonon, four-phonon and isotope scattering, and wave-like tunnelling between branches, on forces from r²SCAN", "program": "The DFT code, phono3py 4.13 and FourPhonon 1.3, with our own scripts for the force constants", "known_error": "In our tests near 300 K, some in PBEsol, crystals that were too anharmonic for this method or had imaginary modes came out at 0.3 to 4 times the measured value."}, "notes": ["An element's sites are numbered in the order in which the structure lists them.", "Wavevectors q are in the reciprocal axes of the conventional cell.", "The remaining notes are on the crystal's structure and ground state.", "The gap in r²SCAN is typically 20 to 30% too narrow, by our tests."], "caution": "Some of these results are doubtful; see the notes after them.", "values": {"conductivity_W_per_m_K": null}, "structure": {"cell": {"a": 6.309, "b": 6.955, "c": 9.157}, "sites": [["Na", "4c", 0.1699, 0.25, 0.2178], ["Y", "4c", 0.0113, 0.25, 0.5773], ["C", "4c", 0.4579, 0.25, 0.5585], ["O", "4c", 0.1571, 0.25, 0.9567], ["O", "4c", 0.3346, 0.25, 0.447], ["O", "4c", 0.3672, 0.25, 0.6858], ["F", "8d", 0.0437, 0.5605, 0.6307]], "relaxed_in": "r²SCAN", "starting_structure": "a measured one from the Crystallography Open Database"}, "ground_state": {"method": "r²SCAN", "program": "dft", "energy_above_hull_meV_per_atom": 0, "magnetic_order": "none"}, "notes_on_the_results": {"notes": ["The conductivity isn't settled, since the calculation gives its phonons a mean width of 15.2% of their frequencies, counting none as over 100%, which is too wide for the method, whose limit is 8%. That width may be the method's error, since the crystal has stiff bonds, with phonons up to 1647 cm⁻¹, and where such bonds swing, as in a molecular ion, this method can overstate four-phonon scattering. Without four-phonon scattering, whose calculated rates are unsure once they are so high, the mean width would be 4.5%. The fitted force constants give no imaginary phonon.", "The solution itself came to 1.05 W/(m K), as a mean over directions. That and the figures below may be far off, and count as no values. In our tests, crystals that were too anharmonic mostly came out at 0.4 to 0.9 times their measured conductivities, but CuI at 4 times. The force constants were fitted to the forces in 46 randomly displaced supercells, with Born charges found by perturbation theory with r²SCAN.", "By direction, the solution came to 1.17 W/(m K) along a, 0.97 along b and 1.01 along c.", "The heat capacity is 2.41 MJ/(m³ K). In displacements as large as classical thermal motion's, the cubic forces are 15% of the harmonic ones. The strongest bonds set that figure, which says little of a loosely held atom. Over all the modes, most of which carry little heat, the phonons' widths are on average 15.2% of their frequencies, and would be 4.5% without four-phonon scattering. Four-phonon collisions make 46% of the scattering of those that carry the heat.", "Half of the heat is carried by phonons below 97 cm⁻¹, and nine tenths below 368, in a spectrum that reaches 1647 and whose widest gap runs from 1125 to 1427. Half is carried by free paths of over 1.0 nm, in modes that hold 3.4% of the heat capacity. Half is carried by phonons that are faster than 2.5 km/s, and half by those that live longer than 0.44 ps. These medians follow whichever modes still carry the heat, so more scattering can raise them.", "By frequency, in steps of 50 cm⁻¹ from zero, the shares of the heat are 24, 27, 10, 10, 7, 5, 4, 6 and 4%, with 2% above 450. By branch, counted from the lowest at each wavevector, the first 6 carry 9, 16, 5, 7, 2 and 3%, and the other 90 together 58%.", "These are the 8 modes with the largest shares of the heat on this mesh of 175 wavevectors, each with its number of equivalent wavevectors, its frequency, speed and lifetime, and their joint share: branch 2 at q = (0, 1/5, 1/5), ×4, 46 cm⁻¹, 4.0 km/s, 3.7 ps, 4.8%; branch 4 at q = (0, 0, 1/5), ×2, 46 cm⁻¹, 6.1 km/s, 2.2 ps, 3.1%; branch 2 at q = (0, 1/5, 0), ×2, 23 cm⁻¹, 2.4 km/s, 9.9 ps, 3.0%; branch 2 at q = (0, 0, 1/5), ×2, 21 cm⁻¹, 2.9 km/s, 7.8 ps, 2.6%; branch 1 at q = (1/7, 1/5, 0), ×4, 32 cm⁻¹, 2.6 km/s, 3.0 ps, 1.7%; branch 2 at q = (1/7, 0, 0), ×2, 24 cm⁻¹, 3.2 km/s, 3.8 ps, 1.5%; branch 1 at q = (1/7, 1/5, 1/5), ×8, 49 cm⁻¹, 3.6 km/s, 0.76 ps, 1.4%; branch 3 at q = (1/7, 2/5, 0), ×4, 66 cm⁻¹, 5.4 km/s, 0.81 ps, 1.4%. The modes nearest Γ also stand for the longer waves that the mesh misses, so their shares, and those of the lowest frequencies, depend on the mesh. The four-phonon rates are sampled at random, so the lifetime and share of a mode that is scattered mostly that way can be far off.", "It would be 97% higher without four-phonon scattering, the same with one isotope of each element, and the same by relaxation times, which treat every collision as resisting the flow. The rise without four-phonon scattering is more than those collisions' share suggests, partly since it rests on modes with little other scattering, which are sampled coarsely. Tunnelling between modes gives 54% of it, or 0.56 W/(m K), which is left out of the shares of the heat above. Our own correction for the longest sound waves, which phono3py's mesh samples poorly, gives 5% of the conductivity. In grains of 100 nm, whose walls scatter every phonon, it is 1.03 W/(m K), or 98% as much. That includes 0.56 W/(m K) of tunnelling, which was calculated again with the walls' scattering added to the modes' widths. Of the heat in those grains, tunnelling aside, half is carried below 100 cm⁻¹ and nine tenths below 372, and the lowest three branches carry 28%. With tunnelling, the conductivity within such a grain is 1.16 W/(m K) along a, 0.95 along b and 0.98 along c. Tunnelling isn't calculated again for the mean values without four-phonon scattering and with one isotope of each element, but is held at 0.56 W/(m K).", "By the fitted force constants, the lowest optical mode at Γ is 43 cm⁻¹, moving the atoms mostly along b, with 68% of its kinetic energy on O (38% on O1 and 17% on O3), 17% on F and 11% on Na; and the lowest mode of the waves that double the cell, at q = (1/2, 0, 1/2), is 41 cm⁻¹, moving the atoms mostly along b, with 43% of its kinetic energy on Y, 32% on O (20% on O1) and 17% on F. A mode can be low because its atoms are heavy, so these shares needn't show which atom is held most loosely.", "At 300 K its phonons are strongly damped. Heat then also shifts their frequencies, which is left out, and can change the value by a third or more. The widths and the four-phonon share may be too high, and the conductivity too low, since the crystal has stiff bonds, with phonons up to 1647 cm⁻¹, and where such bonds swing, as in a molecular ion, this method can overstate four-phonon scattering.", "A separate calculation of its harmonic spectrum, by frozen waves, found no imaginary mode at its own wavevectors."]}, "run_times": {"this_property": ["Drawing of randomly displaced supercells: 4 s on 4 vCPUs (AMD EPYC).", "r²SCAN single point, 50 runs: from 8 s (96 atoms, 4 k-points) to 48 s (160 atoms, 6 k-points) on 16 vCPUs (AMD EPYC), summing to 16 min.", "r²SCAN DFPT permittivity and Born charges with their ground state (32 atoms, 24 k-points, further k-points of its own for the field's response): 16 s on 16 vCPUs (AMD EPYC).", "phono3py and FourPhonon, phonon Boltzmann transport with three-phonon scattering and randomly sampled four-phonon processes, after a fit of force constants to given forces (32 atoms, 175 three-phonon q-points): 7.2 min on 16 vCPUs (AMD EPYC).", "Together these used 6.4 vCPU-hours."]}}